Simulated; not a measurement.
{"formula": "C6H8BaN6O8", "space_group": "P-1", "property": "effective masses", "method": {"name": "r²SCAN+rVV10 without spin–orbit coupling or phonons, as the bare bands' conductivity masses, averaged over each edge's carriers at 300 K", "program": "The DFT code and BoltzTraP2 26.3.1"}, "notes": ["A carrier's mass is the harmonic mean over directions.", "The distance to the next band is the least at one k-point, among the states within 0.1 eV of the edge.", "A density-of-states mass gives the effective density of states at 300 K, and can lie under the conductivity mass where a band isn't parabolic.", "Values are capped at 50 mₑ. A heavier mass is only rough, and the interpolation's noise can make it far too light.", "Coordinates of k are in the reciprocal axes of the conventional cell.", "The remaining notes are on the crystal's structure and ground state.", "The gap in r²SCAN+rVV10 is typically 20 to 30% too narrow, by our tests."], "caution": "Some of these results are doubtful; see the notes after them.", "values": {"electron_mass_mₑ": 6.7, "electron_masses_by_direction_mₑ": {"along [1−10]": 3.3, "at 10° from [110]": 7.7, "normal to the ab plane": "over 50"}, "electron_mass_within_layers_mₑ": 4.6, "electron_density_of_states_mass_mₑ": 7.9, "effective_density_of_conduction_states_at_300_K_per_cm3": 5.6e+20, "conduction_bottom_at": "near k = (−0.06, 0.33, 0.28)", "distance_to_the_next_conduction_band_eV": 0.04, "hole_mass_mₑ": 26, "hole_masses_by_direction_mₑ": {"at 5° from a": 17, "at 16° from c": 28, "at 15° from the normal to the ac plane": "over 50"}, "hole_mass_within_layers_mₑ": 25, "hole_density_of_states_mass_mₑ": 16, "effective_density_of_valence_states_at_300_K_per_cm3": 1.6e+21, "valence_top_at": "zone-boundary point k = (0.5, 0.5, 0)", "distance_to_the_next_valence_band_eV": 0.01}, "structure": {"cell": {"a": 7.079, "b": 8.578, "c": 9.364, "alpha": 84.45, "beta": 81.58, "gamma": 80.26}, "sites": [["Ba", "2i", 0.1151, 0.2337, 0.5013], ["C", "2i", 0.0578, 0.6924, 0.8119], ["C", "2i", 0.1913, 0.0777, 0.8297], ["C", "2i", 0.2487, 0.517, 0.9714], ["C", "2i", 0.2812, 0.4865, 0.7147], ["C", "2i", 0.3633, 0.887, 0.9901], ["C", "2i", 0.4218, 0.8796, 0.7287], ["O", "2i", 0.0659, 0.1982, 0.8173], ["O", "2i", 0.0712, 0.1896, 0.2007], ["O", "2i", 0.1894, 0.5419, 0.3757], ["O", "2i", 0.2338, 0.9081, 0.4155], ["O", "2i", 0.2942, 0.472, 0.0933], ["O", "2i", 0.3646, 0.4049, 0.6149], ["O", "2i", 0.3959, 0.8334, 0.1131], ["O", "2i", 0.489, 0.1938, 0.375], ["N", "2i", 0.1103, 0.6439, 0.9484], ["N", "2i", 0.1442, 0.6136, 0.6974], ["N", "2i", 0.2265, 0.0153, 0.9671], ["N", "2i", 0.2883, 0.0086, 0.7128], ["N", "2i", 0.3328, 0.4424, 0.8521], ["N", "2i", 0.4612, 0.8232, 0.8676], ["H", "2i", 0.0424, 0.7055, 0.0374], ["H", "2i", 0.1599, 0.0759, 0.0566], ["H", "2i", 0.2275, 0.5384, 0.2715], ["H", "2i", 0.2822, 0.8857, 0.3156], ["H", "2i", 0.3067, 0.5342, 0.4203], ["H", "2i", 0.3388, 0.8632, 0.4716], ["H", "2i", 0.4371, 0.3443, 0.8637], ["H", "2i", 0.4393, 0.2782, 0.1217]], "relaxed_in": "r²SCAN+rVV10", "starting_structure": "a calculated one from the Materials Project"}, "ground_state": {"method": "r²SCAN+rVV10", "program": "dft", "energy_above_hull_meV_per_atom": 9, "magnetic_order": "none"}, "notes_on_the_results": {"notes": ["Electrons, whose edge lies at a point near k = (−0.06, 0.33, 0.28): 3.31 mₑ along [1−10], 7.72 at 10° from [110] and 70 normal to the ab plane, with a harmonic mean of 6.73. Within the layers the mass runs from 3.31 mₑ along [1−10] to 7.72 at 10° from [110], with a harmonic mean of 4.64. Their density-of-states mass, with all bands and valleys, is 7.89 mₑ. At the edge's own wavevector, the next band lies 0.17 eV higher. Among the states within 0.1 eV of the edge, that vertical distance falls to about 0.04 eV.", "Holes, whose edge lies at the zone-boundary point k = (0.5, 0.5, 0): 16.6 mₑ at 5° from a, 28.2 at 16° from c and 55 at 15° from the normal to the ac plane, with a harmonic mean of 26.4. Within the layers the mass runs from 16.6 mₑ at 5° from a to 51 at 7° from the normal to the ac plane, with a harmonic mean of 25.0. Their density-of-states mass, with all bands and valleys, is 16.0 mₑ. At the edge's own wavevector, the next band lies 0.04 eV lower. Among the states within 0.1 eV of the edge, that vertical distance falls to about 0.01 eV.", "HSE06 puts the valence top at zone-boundary point k = (0.5, 0, 0.5), so the holes' masses may differ from these."], "on_the_method": {"known_error": "We have no test on bands as narrow as its electrons' and holes', whose masses depend strongly on the functional, and whose real carriers often hop as small polarons."}}, "run_times": {"this_property": ["r²SCAN+rVV10 single point with band energies, 6 runs (58 atoms, 24 k-points): from 13 s (bands at 1 k-point) to 71 s (bands at 320 k-points) on 16 vCPUs (AMD EPYC), summing to 5.2 min.", "BoltzTraP2, band interpolation and Boltzmann transport (58 atoms, 13 bands, 580 irreducible k-points): 6 s on 4 vCPUs (Intel Xeon).", "Together these used 84 vCPU-minutes."]}}